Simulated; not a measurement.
{"formula": "CuTeSeCl", "space_group": "P2_1/c", "property": "lattice thermal conductivity", "of": {"temperature_K": 300}, "method": {"name": "the phonons' Boltzmann equation with three-phonon, four-phonon and isotope scattering, and wave-like tunnelling between branches, on forces from r²SCAN+rVV10", "program": "The DFT code, phono3py 4.13 and FourPhonon 1.3, with our own scripts for the force constants", "known_error": "In our test of r²SCAN+rVV10 near 300 K on 14 crystals of layers or chains, and none of molecules, it was typically a factor of 1.4 from the measured value, and mostly too high."}, "notes": ["Te and Se are ordered here on sites with like surroundings, over which a real sample may mix them at random. The conductivity is the ordered model's. Scattering by disorder is left out, so the disordered alloy's may be several times lower, above all where it mixes unlike masses.", "The conductivity is a mean over directions, for the perfect lattice as it is at 0 K, whether or not that survives to this temperature.", "The force constants were fitted to the forces in 86 randomly displaced supercells, with Born charges found by perturbation theory with r²SCAN.", "Across weak bonds the value is the least sure: in three layered crystals, other random supercells moved it by 11 to 24%, and the ratio of the best direction to the worst by up to 37%.", "The strongest bonds set the cubic forces' share, which says little of a loosely held atom.", "The carriers' medians are weighted by the heat that each mode carries, and that of the free path needn't be the product of the other two. These medians follow whichever modes still carry the heat, so more scattering can raise them.", "The carriers' speed along a direction is only its part that way, and the figures that name no direction are of the mean.", "Branches are counted from the lowest at each wavevector.", "The phonons' mesh has 455 wavevectors, and a listed mode's share of the heat is that of all its equivalent wavevectors together. The modes nearest Γ also stand for the longer waves that the mesh misses, so their shares, and those of the lowest frequencies, depend on the mesh.", "Tunnelling between branches is in the conductivity, and is left out of the shares of the heat and of the medians.", "Wavevectors q are in the reciprocal axes of the conventional cell.", "The values leave out spin–orbit coupling.", "The remaining notes are on the crystal's structure and ground state.", "r²SCAN+rVV10 puts Cu's and Ag's filled d levels too high, so such a compound's gap is typically 0.6 to 1.1 eV too narrow, and can close."], "values": {"conductivity_W_per_m_K": 1.3, "conductivity_by_axis_W_per_m_K": {"a": 1.8, "b": 1.4, "c": 1.0}, "principal_conductivities_W_per_m_K": [0.81, 1.4, 1.8], "isotopically_pure_conductivity_W_per_m_K": 1.3, "conductivity_in_100_nm_grains_W_per_m_K": 0.94, "conductivity_by_axis_within_one_100_nm_grain_W_per_m_K": {"a": 1.2, "b": 1.1, "c": 0.67}, "frequency_below_which_heat_is_carried_in_100_nm_grains_cm-1": {"50%": 29, "90%": 68}, "percent_of_heat_by_the_lowest_three_branches_in_100_nm_grains": 64, "lattice_thermal_diffusivity_mm2_per_s": 0.83, "isochoric_heat_capacity_MJ_per_m3_K": 1.59, "heat_carriers": {"median_free_path_nm": 31, "median_speed_km_per_s": 1.5, "median_lifetime_ps": 18, "percent_of_heat_capacity_that_carries_half_the_heat": 0.77}, "heat_carriers_along_the_best_direction": {"median_speed_km_per_s": 1.4, "median_lifetime_ps": 17, "percent_of_heat_capacity_that_carries_half_the_heat": 0.39}, "heat_carriers_along_the_worst_direction": {"median_speed_km_per_s": 1.0, "median_lifetime_ps": 28, "percent_of_heat_capacity_that_carries_half_the_heat": 0.23}, "frequency_below_which_heat_is_carried_cm-1": {"50%": 25, "90%": 53}, "percent_of_heat_by_frequency_cm-1": {"0 to 20": 34, "20 to 30": 29, "30 to 40": 16, "40 to 50": 9, "50 to 60": 4, "60 to 70": 1, "70 to 80": 1, "80 to 90": 1, "over 90": 4}, "percent_of_heat_by_branch": {"1": 29, "2": 23, "3": 20, "4": 5, "5": 8, "6": 3, "7 to 48": 11}, "modes_that_carry_the_most_heat": [{"branch": 3, "at": "q = (1/7, 0, −1/5)", "equivalent_wavevectors": 2, "frequency_cm-1": 22, "speed_km_per_s": 3.3, "lifetime_ps": 40, "percent_of_heat": 3.1}, {"branch": 3, "at": "q = (1/7, 0, 0)", "equivalent_wavevectors": 2, "frequency_cm-1": 22, "speed_km_per_s": 3.3, "lifetime_ps": 32, "percent_of_heat": 2.5}, {"branch": 3, "at": "q = (0, 0, 1/5)", "equivalent_wavevectors": 2, "frequency_cm-1": 16, "speed_km_per_s": 2.3, "lifetime_ps": 62, "percent_of_heat": 2.3}, {"branch": 3, "at": "q = (0, 1/13, 0)", "equivalent_wavevectors": 2, "frequency_cm-1": 12, "speed_km_per_s": 2.3, "lifetime_ps": 64, "percent_of_heat": 2.0}, {"branch": 3, "at": "q = (1/7, 1/13, −1/5)", "equivalent_wavevectors": 4, "frequency_cm-1": 28, "speed_km_per_s": 3.1, "lifetime_ps": 18, "percent_of_heat": 2.0}, {"branch": 1, "at": "q = (1/7, 1/13, −1/5)", "equivalent_wavevectors": 4, "frequency_cm-1": 12, "speed_km_per_s": 1.7, "lifetime_ps": 56, "percent_of_heat": 1.9}, {"branch": 2, "at": "q = (0, 1/13, 1/5)", "equivalent_wavevectors": 4, "frequency_cm-1": 14, "speed_km_per_s": 1.9, "lifetime_ps": 44, "percent_of_heat": 1.7}, {"branch": 3, "at": "q = (1/7, 1/13, 0)", "equivalent_wavevectors": 4, "frequency_cm-1": 28, "speed_km_per_s": 3.0, "lifetime_ps": 17, "percent_of_heat": 1.7}], "heat_capacity_weighted_anharmonic_linewidth_percent_of_frequency": 2.9, "cubic_forces_at_classical_thermal_displacements_percent_of_harmonic": 23, "four_phonon_percent_of_heat_carrying_phonons_scattering": 10, "tunnelling_percent_of_conductivity": 6}, "structure": {"cell": {"a": 7.953, "b": 4.825, "c": 11.711, "beta": 117.33}, "sites": [["Cu", "4e", 0.1786, 0.146, 0.2472], ["Te", "4e", 0.2751, -0.005, 0.6354], ["Se", "4e", 0.4192, 0.695, 0.8485], ["Cl", "4e", 0.0845, 0.1259, 0.8815]], "relaxed_in": "r²SCAN+rVV10", "starting_structure": "a calculated one from the Open Quantum Materials Database"}, "ground_state": {"method": "r²SCAN+rVV10", "program": "dft", "energy_above_hull_meV_per_atom": 0, "magnetic_order": "none"}, "notes_on_the_results": {"notes": ["The direction of the lowest principal value lies 1° from the normal to a and b.", "The conductivity would be 11% higher without four-phonon scattering, and 1% lower in the relaxation-time approximation.", "Our own correction for the longest sound waves, which phono3py's mesh samples poorly, gives 14% of the conductivity.", "The grains' walls are taken to scatter every phonon. The conductivity in grains includes 0.08 W/(m K) of tunnelling, which was calculated again with the walls' scattering added to the modes' widths. The values by axis within one grain include tunnelling.", "Tunnelling isn't calculated again for the mean values without four-phonon scattering and with one isotope of each element, but is held at 0.08 W/(m K).", "By the fitted force constants, the lowest optical mode at Γ is 27 cm⁻¹, moving the atoms mostly along a, with 42% of its kinetic energy on Te, 25% on Se, 23% on Cu and 11% on Cl; and the lowest mode of the waves that double the cell, at q = (0, 0, 1/2), is 17 cm⁻¹, with 41% of its kinetic energy on Te, 26% on Se, 23% on Cu and 10% on Cl. Under 40 cm⁻¹ the fit can be off by tens of cm⁻¹, and can hide a weak instability. A mode can be low because its atoms are heavy, so these shares needn't show which atom is held most loosely.", "A separate calculation of its harmonic spectrum, by frozen waves, found no imaginary mode at its own wavevectors."]}, "run_times": {"this_property": ["Drawing of randomly displaced supercells: 1 s on 4 vCPUs (AMD EPYC).", "r²SCAN+rVV10 single point, 90 runs: from 11 s (48 atoms, 2×2×2 k-mesh) to 82 s (80 atoms, 9 k-points) on 16 vCPUs, summing to 37 min.", "r²SCAN DFPT permittivity and Born charges with their ground state (16 atoms, 60 k-points, further k-points of its own for the field's response): 3.0 min on 16 vCPUs (Intel Xeon).", "phono3py and FourPhonon, phonon Boltzmann transport with three-phonon scattering and randomly sampled four-phonon processes, after a fit of force constants to given forces (16 atoms, 455 three-phonon q-points): 5.1 min on 16 vCPUs (Intel Xeon).", "Together these used 12 vCPU-hours."]}}